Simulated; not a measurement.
{"film": "amorphous In–Ga oxide (In:Ga = 2:1)", "defect": "one added F", "series": "Added F atoms in amorphous In–Ga oxide (In:Ga = 2:1), from site to site", "method": "Plane-wave PAW DFT in our DFT code, at the one k-point (¼, ¼, ¼) and at the film's own fixed lattice. r²SCAN found the structures, with the middle of a smooth cutoff at 330 eV in the searches and then at 540 eV. HSE06, DD-PBE0 and HISS are single points at those structures, at 510 eV. DD-PBE0 has 1/ε∞ = 0.259 of exact exchange, by the film's calculated ε∞, and HISS is a double range-separated hybrid. An even number of electrons was relaxed without spin, and then tested for a lower magnetic state in r²SCAN, but not in the hybrids. \"HSE06, relaxed\" is no single point, but has each structure converged again in HSE06. At each charge DFT relaxed starting structures about the site. Where a first round of those gave a form of the wanted sort, with an even number of electrons, a learned potential proposed more. The lowest form of that sort was taken, which needn't be the lowest in the cell. Where hops were searched, it then settled, step by step, into any lower minimum that it reaches with its charge kept, either over less than 0.2 eV or, if that minimum is no hop away, by a way no higher than its lowest hop. The film wasn't annealed about it. Only the ion F⁻ was searched, between the film's atoms or in the place of an O that it pushes out. The first starts lay within about 3.5 Å of the chosen O, and were followed wherever they relaxed to. A formation energy has the Fermi level at the same method's conduction edge, counts F from ½F₂ at rest, and has Kumagai and Oba's correction for a charge's images. The edges are from a 2×2×2 mesh through Γ. Electrons that spread over more than a quarter of the atoms are the band's, and give no value. Atoms' charges and spins, lengths and harmonic wavenumbers are r²SCAN's, the last with all but the defect's own atoms held. A free energy adds the ideal gases, those atoms' modes and an O₂'s spin states, less the chosen O's three modes for each O of the film that those atoms include or replace, and no other change in the film's vibrations or edges. To see whether the glass itself had relaxed, each of r²SCAN's forms was undone and relaxed, which can miss a gain. A form one hop away wasn't, and may include one. It's the end of a hop that was recorded, and others may end lower. In, Ga and Zn count as bonded to O, F or N within 2.65, 2.35 and 2.5 Å, and to Cl within 0.35 more. Two anions are bonded within 2.1 Å, or 2.3 with Cl. A metal's count of O leaves out an added O₂. Its bond to O is broken or made if it passes that length by 0.15 Å on both sides. Coordinates are in Å from the middle of the defect's anions, or from the O that has most of a lone hole, as are a form's distances to the chosen site and to other forms. The film's change leaves out any atom that is added or taken out, with its bonds.", "film's_making": "The film is modelled by 8 cubic, periodic and stoichiometric cells of 180 atoms, with no surface and no hydrogen of their own. A learned potential cooled each from a melt, at 10 K/ps from 1,900 to 700 K, at no pressure. r²SCAN relaxed the cells to zero pressure, though a cube keeps a shear stress of about 1 GPa, and aged them: it put a vacancy (neutral, and +2) or a proton at each O, or a hydride beside each metal atom, relaxed, undid that and relaxed again, and kept any form that was over 0.04 eV lower with no O–O or metal–metal bond. A wider search can still find lower ones. A sputtered or ALD film isn't made so, and its structure may differ.", "known_errors": "At 30 sites of ten such defects in three compositions, r²SCAN's search was repeated with up to twice the starts and other random shakes. Of their 55 forms, 51 kept their energy within 0.05 eV. The other four differed by 0.3 to 0.5 eV (20 to 35% of r²SCAN's mean gap), two each way, so a search can miss a lower form. In cells four times as large, relaxed again in r²SCAN at the lower cutoff and with no new search, 55 formation energies moved by 0.13 eV, and 39 levels by 0.12 (root mean squares; both about 9% of that gap). Those of charged added O, of two holes and of two trapped electrons moved by up to 0.5. At the same structures, 16 r²SCAN levels differed in VASP by 0.04 eV, and 47 formation energies by 0.08 (root mean squares; 3 and 6% of that gap).", "lab_check": "No energy or level of this defect in an amorphous film was compared with a measurement, so those and their trends with composition are unchecked. In crystals, the enthalpies of making ZnF₂ and GaF₃ from their metals' oxides and F₂, with O₂ given off, were compared with measured ones, at 298 K and with r²SCAN's harmonic modes. HSE06's were 2.5% off (0.05 eV for each F; a root mean square), within our bar of 0.2 eV, r²SCAN's and DD-PBE0's 3%, and HISS's 6%. HSE06's gap of amorphous InGaZnO₄ is 21% under measured ones, and DD-PBE0's and HISS's are 8 to 9% over.", "cell": {"atoms": "In48 Ga24 O108", "side_Å": 13.28, "film's_density_g/cm³": 6.44}, "site": "cell 6, site 137, an O that was chosen at random, apart from its cell's others", "cell's_gap_eV": {"r²SCAN": 1.55, "HSE06": 2.56, "DD-PBE0": 3.34, "HISS": 3.52, "HSE06, relaxed": 2.62}, "calculated_static_permittivity_in_the_correction": 14.8, "charges": [{"charge": "−1", "starting_structures": "45", "it_is": "a fluoride ion", "its_anions": [{"atom": "F", "its_metals_(and_how_many_O_each_has)": "Ga at 1.87 Å (3 O), In at 2.24 Å (5 O)", "Bader_charge_e": -0.8}], "from_the_chosen_site_Å": 5.73, "film's_change": {"furthest_move": "O by 0.82 Å", "move_over_0.5_Å": "1 O", "bonds_broken": "1 Ga–O", "bonds_made": "1 Ga–O"}, "atoms_within_3.5_Å_xyz": "F 0.00 0.00 0.00; Ga -0.54 -1.32 1.21; In -1.18 0.54 -1.83; O 0.67 -0.76 2.45; O -0.83 1.68 1.89; O -1.72 -1.46 -1.43; O 0.80 -0.25 -2.62; O 0.03 -2.82 0.26; Ga 0.97 1.40 2.28; O 0.09 2.27 -1.73; O 2.47 1.26 1.21; In 0.21 -2.22 -2.08; Ga 1.80 1.55 -2.09; O -2.30 -1.49 1.68; O -2.72 1.57 -0.90", "its_own_atoms'_wavenumbers_cm⁻¹": [458, 305, 182], "formation_energy_eV": {"r²SCAN": -2.91, "HSE06": -2.81, "DD-PBE0": -3.17, "HISS": -3.48, "HSE06, relaxed": -2.84}, "of_which_the_images'_correction_in_r²SCAN_eV": 0.09, "to_add_for_a_free_energy_eV": {"against": "1 bar of F₂", "100 °C": 0.33, "250 °C": 0.46}}], "note_on_the_runs": "A run of rough relaxations has up to four, with the time of all and the steps of the longest.", "run_times": ["rough r²SCAN relaxations of a search, in our DFT code, 13 runs (180 to 181 atoms): 122 to 2,503 s each on 4 vCPUs (AMD EPYC, Intel Xeon).", "relaxations with a learned potential, and not DFT (181 atoms): 7 s on one shared H100.", "r²SCAN relaxation and single point, in our DFT code, 2 runs (180 to 181 atoms): 166 to 800 s each on 8 vCPUs (AMD EPYC, Intel Xeon).", "single points in HSE06, DD-PBE0, HISS, with the search for lower states, in our DFT code (181 atoms): 45 s on one H100.", "HSE06 relaxation and single point, in our DFT code (181 atoms): 28 s on one H100.", "r²SCAN force constants by finite differences, in our DFT code, 2 runs (180 to 181 atoms): 278 to 563 s each on 8 vCPUs (AMD EPYC, Intel Xeon).", "the molecule F₂ in each method, with its modes, in our DFT code (2 atoms): 170 s on 8 vCPUs (AMD EPYC).", "rough r²SCAN relaxations of a search, in our DFT code (180 atoms): 60 s on 8 vCPUs (AMD EPYC).", "single points in HSE06, DD-PBE0, HISS, with the search for lower states, in our DFT code (180 atoms): 38 s on one H200.", "HSE06 relaxation and single point, in our DFT code (180 atoms): 20 s on one H200.", "single points in r²SCAN, HSE06, DD-PBE0, HISS, with the search for lower states, in our DFT code (180 atoms): 132 s on one H200.", "single points in HSE06, with the search for lower states, in our DFT code (180 atoms): 38 s on one H200."]}